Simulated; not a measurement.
{"material": "amorphous Si₈₁Y₁₃La₆ oxide", "nominal_atomic_percent": {"La": 2.07, "O": 65.58, "Si": 27.88, "Y": 4.48}, "how_its_cells_were_made": "The learned potential PET-MAD-S 1.6 cooled 6 melts of about 99 atoms (starting temperature 3800 to 4300 K) at 84 to 96 K/ps, with its pressure corrected to DFT's, to 45% of their starting temperature, and then to 300 K in a few ps. VASP, in r²SCAN+rVV10 without spin, then relaxed each glass's atoms and volume at 0 K. Springs kept the hot anions from pairing. So fast a quench leaves more disorder than a real glass has, and the composition may really crystallise or unmix.", "cell": "Number 3 of 6. One cell's values scatter about the glass's.", "atoms_in_the_cell": {"La": 3, "O": 66, "Si": 27, "Y": 5}, "structure": {"method": "A learned potential's quench, last relaxed in r²SCAN+rVV10 by our DFT code.", "cubic_cell_side_angstrom": 11.176, "positions_angstrom": {"La": [[1.51, 9.81, 11.13], [1.55, 2.34, 10.96], [6.93, 2.82, 2.62]], "O": [[9.83, 5.95, 5.68], [6.24, 9.95, 8.79], [10.69, 3.49, 11.02], [4.92, 3.94, 2.9], [2.23, 3.55, 3.24], [10.88, 2.03, 1.96], [8.58, 1.8, 0.8], [11.07, 10.76, 3.23], [3.6, 9.74, 9.74], [4.91, 9.55, 1.58], [8.48, 7.42, 11.17], [1.71, 8.35, 1.63], [4.86, 8.2, 7.81], [5.67, 0.95, 2.08], [4.14, 1.47, 7.16], [1.8, 4.44, 9.57], [5.49, 7.97, 10.34], [4.72, 6.85, 1.34], [5.68, 3.4, 6.4], [7.15, 5.66, 5.81], [10.48, 0.44, 7.81], [1.92, 6.28, 3.32], [3.41, 7.11, 5.91], [3.54, 4.74, 5.08], [0.88, 9.68, 8.62], [1.51, 0.16, 5.07], [4.14, 3.28, 9.34], [3.66, 8.19, 3.39], [1.51, 4.79, 1.09], [8.78, 9.5, 7.54], [11.02, 7.37, 7.5], [7.97, 3.98, 7.52], [4.0, 5.76, 10.19], [7.75, 3.34, 4.81], [6.14, 1.01, 5.35], [10.67, 9.93, 5.81], [10.21, 9.31, 0.74], [1.25, 5.48, 6.21], [0.58, 7.57, 10.07], [8.65, 0.54, 6.07], [7.26, 9.98, 4.72], [5.62, 1.22, 9.32], [3.05, 9.68, 6.63], [1.21, 8.67, 4.26], [9.62, 2.62, 8.91], [10.27, 6.5, 1.48], [8.91, 8.29, 2.7], [9.04, 4.1, 1.71], [8.92, 5.1, 9.84], [11.06, 4.72, 3.23], [7.38, 10.01, 2.24], [8.07, 7.84, 4.98], [2.06, 0.66, 1.24], [2.34, 7.56, 8.16], [8.27, 0.47, 9.32], [10.54, 4.82, 7.93], [2.73, 1.14, 9.17], [10.86, 0.74, 10.39], [6.55, 5.7, 10.85], [6.24, 7.91, 3.22], [7.58, 6.98, 8.65], [6.63, 10.82, 11.18], [3.49, 5.1, 7.62], [8.23, 0.97, 3.51], [8.53, 5.75, 3.46], [3.92, 2.22, 4.68]], "Si": [[2.87, 5.62, 6.22], [0.53, 10.11, 4.58], [4.19, 1.75, 8.79], [3.37, 8.21, 7.08], [7.58, 0.4, 4.86], [7.85, 6.36, 10.09], [3.76, 3.68, 3.92], [7.56, 8.81, 3.54], [1.41, 4.91, 2.67], [4.88, 8.12, 2.36], [6.06, 10.7, 1.52], [9.81, 2.81, 1.0], [2.09, 7.9, 3.11], [3.34, 4.7, 9.16], [8.41, 6.27, 4.97], [9.74, 5.31, 2.52], [9.45, 7.97, 1.19], [6.74, 0.08, 9.65], [5.01, 2.01, 5.88], [9.2, 4.11, 8.53], [0.86, 8.08, 8.57], [10.98, 5.92, 6.8], [9.6, 10.63, 6.81], [4.92, 9.03, 9.28], [7.17, 4.03, 6.1], [9.8, 1.04, 9.21], [5.16, 6.54, 10.99]], "Y": [[7.15, 8.32, 7.1], [1.41, 1.29, 3.13], [0.24, 5.55, 10.66], [1.82, 11.17, 7.38], [9.4, 11.15, 1.83]]}}, "density": {"method": "The volume that VASP's r²SCAN+rVV10 gave after the learned potential's quench.", "known_error": "It was 4% from the measured density (root mean square) in 45 oxide glasses and dense films.", "g_per_cm3": 3.18}, "thermal_conductivity": {"method": "Calculated by the harmonic theory of Allen and Feldman, in r²SCAN+rVV10 without spin, by our plane-wave PAW DFT code. That relaxed the cell's atoms again at its volume, to 0.003 eV/Å, and found its force constants by perturbation theory, at 500 eV and Γ. They were interpolated to 4×4×4 wavevectors, with the long-ranged forces of the Born charges. A mode's diffusivity sums its couplings to the others by the heat flux, and we gave that sum's delta function a Gaussian's standard deviation of 1.4 meV, which is four spacings of the lower half of the modes. The modes have Bose–Einstein statistics, and the structure is frozen at every temperature. Anharmonicity, the long free paths of sound waves, any electrons' heat and a film's interfaces are left out.", "known_error": "It usually reads low, and it failed its check on films. For about 55 bulk oxide glasses at room temperature, it gave a median 0.8 of the measured value, and 0.65 to 1.1 for eight in ten. About a quarter of those were measured as diffusivities, which we multiplied by our own heat capacities. For 19 oxide and nitride films the median was 0.8 too, but that range was 0.5 to 1.6, and it predicted the changes between one laboratory's films no better than assuming none. In–Zn and In–Ga–Zn oxides read 0.45 to 0.75, and no oxide of Hf or Zr could be checked. Other temperatures are nearly unchecked, and the cold values can be much lower still, as Si₃N₄'s was at 100 K.", "at_300_k_w_per_m_k": 0.817, "along_x_y_and_z_at_300_k_w_per_m_k": [0.795, 0.843, 0.814], "by_temperature_w_per_m_k": {"100 K": 0.414, "150 K": 0.57, "200 K": 0.68, "250 K": 0.758, "300 K": 0.817, "400 K": 0.898, "500 K": 0.948, "600 K": 0.98}}, "dielectric_response": {"method": "Perturbation theory in r²SCAN+rVV10 by our DFT code, on a shifted 2×2×2 mesh, with the ions' part from the harmonic modes at Γ. One soft mode can dominate that part in a cell.", "known_error": "These weren't themselves checked against measurements. In 356 oxide cells both constants were a median 2% above those of a method in VASP, whose static constant erred by about 25% against measured oxides. That one was 1.6 to 1.8 times too high for five of nine films with much La or Zr, and only 0.4 to 0.6 of the four highest measured constants, those of Nb₂O₅, SrTa₂O₆, LaLuO₃ and a bismuth borate.", "electronic_dielectric_constant": 2.63, "static_dielectric_constant": 7.38, "mean_born_charges_e": {"La": 3.82, "O": -1.8, "Si": 3.31, "Y": 3.56}}, "run_times": ["r²SCAN+rVV10 relaxation, perturbation theory with a field and Allen–Feldman sums in our DFT code (101 atoms): 453 s on 16 vCPUs (AMD EPYC)."]}